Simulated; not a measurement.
{"film": "Mo", "face": "Mo(111)", "precursor": "MoO2I2", "co_reactants": ["Si2H6"], "about": "A calculated cycle of thermal atomic layer deposition (ALD), in growth on one face of the film itself, so it says nothing of nucleation on another material. Its values are calculated, and use a measurement only where they say so. The precursor and the process may never have been tried, and volatility wasn't calculated. * marks an adsorbed species, (g) a gas and (s) a solid. Formulas show which atoms are joined, and no multiple bonds.", "caveat": "In rev-vdW-DF2's tests of this slab with Cl, CO and an adatom, a finer k-mesh than the energies' moved an energy of adsorption by up to 0.03 eV (1.5%), a wider cell (where the site was the same) by 0.010 eV (0.6%), and more held layers by 0.06 eV (3.7%), where the percentages are of those energies' mean size.", "series": ["Thermal ALD on Mo(111) with Si2H6, in which the metal's precursor changes", "Thermal ALD on Mo(111) from MoO2I2, in which the co-reactant changes", "Thermal ALD from MoO2I2 and Si2H6, in which the film or its face changes"], "conditions": "MoO2I2 at 10 Pa for 2 s, then Si2H6 at 100 Pa for 10 s, each followed by 5 s in vacuum.", "method": {"slab": "The slab was cut from the crystal at rev-vdW-DF2's lattice (a = 3.149 Å), and is 9.7 Å thick, with its lowest 50% of atoms held. In rev-vdW-DF2 its surface energy is 8% above that of the lowest face that was tried, (110).", "dft": "Plane-wave PAW DFT in our DFT code. Each adsorbed fragment and each step was calculated alone on a slab about 11 to 14 Å wide. Learned potentials proposed poses and paths, and rev-vdW-DF2 gave the structures and the adsorbates' harmonic vibrations. r²SCAN+rVV10, optB88-vdW and RPBE are single points on those. optB88-vdW is close kin to rev-vdW-DF2, so their agreement shows little. RPBE has no dispersion, and can leave a molecule unbound on those structures, which acts as a false barrier to its landing, so its kinetics means little for bulky precursors.", "network": "The steps were listed by rule: the loss of each ligand, the scissions of small fragments, chosen transfers of H and of ligands, and the ways to volatile products. A step outside that list may be faster. A metal complex or silane that any of our cycles doses is taken only in the pose in which it lands, even where a step makes it on the face. Some have a form that is lower by 0.2 to about 2 eV, so such a step can be far too slow.", "rates": "Harmonic transition-state theory, on the adsorbates' own modes less a saddle's lowest, with those under 50 cm⁻¹ raised to that, and ideal gases with their full entropy. There's no tunnelling, and equivalent paths count once. Diffusion and a molecule's landing in its adsorbed state are assumed to have no barrier. An atom joins or leaves a solid, with no barrier, as a bare adatom. On a flat face a lone one usually lies well above the solid, so the last ligand may leave more easily at a real step or island. A metal atom can also do so with one of the face's O, as at a kink, and in a further run with one halogen. Either can give etching, which may or may not be real. Where DFT's layers of a compound film's own elements, or of Al or Zn, gather into islands, atoms also pass straight between those and the solids, which can speed etching as well as growth, though a step's values are a lone adatom's. Other atoms first have to leave theirs.", "simulation": "Our own mean-field rate equations, with 15 sites a nm² and nothing fitted to measurements, ran from the clean face for up to 100 cycles. Residues can go on building up for thousands, so even a growth that isn't marked as still changing may later fall, or stop. By-products never return, one with a metal, Si or B but no C or H leaves no faster than its vapour pressure in that functional allows (where it isn't also a reactant, and the calculated solids and 100 Pa of O2 can make it up; RPBE's is often many powers of ten above the others', and can give false etching), and the face keeps its structure. In a cycle, residues stay on top and block the face, and a solid that their chemical potentials favour is only noted. The precursor was also run by itself, on the steps that all its cycles on this face share, and once more with its metal's carbides, nitrides, oxides and phosphides free to grow and one atomic layer of the film within reach. Any carbon of its own can also become graphite, with no barrier, in a third such run, and in no other. In those three its own O, and its N except on a nitride, are crowded as its other fragments are. No other solid has a surface of its own, so the model can miss the growth of an oxide that ends a real window. The cycles ended sooner only where they repeated exactly, or were very slow to integrate. Any others are marked as still changing if their deposit varied by over 5% plus 0.005 atoms a nm² in the last 30, unless they swing. A swing's mean can depend on the time steps. Si or B that nothing takes up stays adsorbed, so its dose limits itself by assumption. Bare foreign adatoms that are under 1e-20 a site name no solid, unless the face also holds islands of them, or bare carbon chains. A gas whose solids weren't calculated is assumed to have another halide's vapour pressure: MoOI4 takes MoOBr4's. In rev-vdW-DF2 at 300 °C, 37 pairs of one metal's like chlorides, bromides and iodides, of which at least one was under 100 Pa, differed by a mean 0.8 powers of ten (6% of the free energy of vaporisation), and Mo's and Rh's fluorides by up to 4.", "crowding": "A fragment's binding weakens as in DFT's layers of it, or of one with the same two or more atoms other than H, and steeply beyond the densest, which a small cell can make too sharp for a large ligand. Any other, and NH3, is raised by the layer's spreading pressure times its van der Waals footprint, and if it's volatile by at most its binding. Any attraction in DFT's layers is left out, unless single atoms gather into islands. A gas with a calculated vapour pressure counts as volatile above 1e-4 Pa, a sharp switch that can itself start or stop the growth. Only this cycle's own layers lend their curves, so another cycle on this face may crowd the same fragment differently. A molecule that may lie on top of the layer takes almost no room, so one that evaporates slowly can pile up past a layer. A metal complex's saddle is raised as its reactants are, and any other by the mean of its two sides. There are no hydrogen bonds between unlike species, so NH3 and H2O are hindered too much. In 5678 of our rev-vdW-DF2 calculations of a fragment or a saddle in a layer of another, made after this rule was chosen, the mean rise was 0.52 eV, and 0.80 eV by this rule, whose mean error was 0.50 eV (77% of the rises' mean size). 40% of those layers were of O, CO, Cl or F, and 75% on pure metals. A full layer can jam, since a step's products need their whole size in it, which can give a false lack of growth. Growth can be very sensitive to those sizes: making one residue 7% smaller cut one cycle's a hundredfold, and giving fragments that differ only in H their own sizes, in place of one, moved some onsets by over 200 K, in several functionals alike. The model also assumes that H crowds only H, that bare metal atoms crowd only each other, that a co-reactant's own O, N, halogen, Si, B, Al or Zn species crowd only each other (but for O beside a halide or oxide precursor), and that all the rest crowd each other. In DFT's layers those groups do crowd each other. The assumption stands in for a real layer's defects and for reactions on top of it, so the groups' amounts can add up to more than a real face holds. One further run has a single group. MoO and MoOH take MoO2's curve, scaled by their footprints."}, "checks_against_measurements": ["This model missed our pass mark against published processes (70% of each outcome right, and temperatures within 50 K, better than guessing their median and 75% in order). So did an earlier version, whose cases guided its changes. It ran at its own doses, on flat faces, and is fitted to no case, but wasn't built blind to any. Growth counted, self-limited or not, at any temperature that the paper tried, unless one foreign solid stayed favoured. The figures are rev-vdW-DF2's. Its new cases are too few for a pass. Of 6 processes that grew the metal, it grew it in 3, but all of those are just old cases with one more dose. In 6 that grew an oxide or a nitride, it grew no metal, but nothing else either. For 7 precursors, its temperatures of decomposition were a mean 219 K from the published ones (42% of the absolute temperature; +162 K with its sign), or 120 K (23%; +40 K) if their carbon can become graphite, against 85 K for guessing their median. Many of the published ones are only upper bounds, and one is disputed. On the old cases, which are no test of the changes, it grew the metal in 19 of the 24 that did (RPBE in 4, and rev-vdW-DF2 in 2 if every adsorbate crowds every other), and wrongly in 3 of the 11 that didn't. It was off by 78 K (16%; +58 K) in 18 lowest reported temperatures of growth, against 47 K for guessing, and by 267 K (50%; +255 K) in 8 of decomposition, or 126 K (24%; +37 K) with graphite, against 86 K. Temperatures outside 50 to 650 °C count as those ends, and without graphite 9 of the 15 precursors didn't decompose below 650 °C. Most of the processes that grew the metal burn the ligands of Ru, Rh or Ir, and none confirms the model's growth from a chloride, or of a silicide or an aluminide.", "The model also missed our pass mark on published processes for Co, Cu, Ni, Pt, W and four nitrides, with no silicide or aluminide among them. They were listed beforehand, but the model was then changed after runs on closely related cycles, and a few weren't calculated. In rev-vdW-DF2 it grew the metal in 13 of 15 that did (7 if every adsorbate crowds every other, and 4 in RPBE), though two of those were only a Cu precursor's own decomposition. The count stayed at 13 until more of nitrogen's steps were added, which made it 14, but that came after these results had been seen, so the gain is no test. It grew the metal in just 2 of 12 more that had been set aside as poorer tests. It grew a conducting nitride in 2 of 10 that did, and only from 450 °C. Of 28 that gave an oxide, another nitride or nothing, it wrongly grew the conductor in 11 (4 with that crowding), and nothing in 14. With O₂ or O₃ as the only co-reactant, all 12 processes of Co, Cu, Ni and W really gave oxides, but it gave the metal in 7. It was off by a mean 122 K (23% of the absolute temperature; +89 K with its sign) in 11 lowest reported temperatures of growth, most of all on the nitrides, against 79 K for guessing their median. In 11 temperatures of decomposition, many only bounds and none on Cu or Ni, it was off by 264 K (51%; +264 K), or 135 K (26%; +84 K) with graphite, against 66 K. Those figures count as 650 °C the 2 that didn't grow below that, and the 7 that didn't decompose (1 with graphite).", "Against the tabulated enthalpies of 26 whole reactions of 12 precursors (halides, carbonyls and RuO₄), for each molecule of precursor, the mean absolute error was 1.57 eV (47% of the mean size) in rev-vdW-DF2, 1.59 (47%) in r²SCAN+rVV10, 1.94 (57%) in optB88-vdW and 1.76 (52%) in RPBE. Every one was too far uphill in every method, so the methods' spread doesn't show this error. VASP repeated three of them in all but RPBE, and was a further 0.05 to 0.36 eV uphill (2% to 13% of the error). In rev-vdW-DF2, 93 differences between them of over 0.3 eV (5.1 on average) were 15% off, and 95% had the right sign. So rev-vdW-DF2 missed our pass mark (0.5 eV and 15%). For 3 that burn two precursors' ligands, the mean absolute error was 5.53 eV (8.9% of the mean size) in rev-vdW-DF2, 4.46 (7.1%) in r²SCAN+rVV10, 5.67 (9.1%) in optB88-vdW and 4.88 (7.8%) in RPBE. So rev-vdW-DF2 missed our pass mark (the same).", "Against 15 barriers of small molecules on Ru, Rh, Ir and NiAl, derived from measurements (three are those of functionals that match molecular beams, one of them RPBE), the mean absolute error was 0.41 eV (46% of the mean size) in rev-vdW-DF2, 0.50 (55%) in r²SCAN+rVV10, 0.35 (39%) in optB88-vdW and 0.16 (18%) in RPBE. On average rev-vdW-DF2 put the 7 from the gas 0.56 eV (77%) too low, the 5 splittings on the surface 0.29 eV (31%) too low and the 3 recombinations 0.28 eV (22%) too high. In rev-vdW-DF2, 29 differences between them of over 0.2 eV (0.87 on average) were 58% off, and 86% had the right sign. So rev-vdW-DF2 missed our pass mark (0.2 eV and 25%, with differences under 50% off and 85% right in sign). RPBE met it. Trends between faces are barely tested. No measured case had a halogen, a precursor or a large ligand, or was on Mo or a silicide.", "Against 9 binding energies of H, O and small molecules on Ru, Rh and Ir, derived from measurements, the mean absolute error was 0.33 eV (29% of the mean size) in rev-vdW-DF2, 0.49 (43%) in r²SCAN+rVV10, 0.33 (29%) in optB88-vdW and 0.29 (25%) in RPBE. In rev-vdW-DF2, all of them were too strong. RPBE's error is mostly that of NH₃ and two alkanes, which it binds too weakly or not at all. In rev-vdW-DF2, 7 differences between them of over 0.2 eV (0.61 on average) were 25% off, and 100% had the right sign. So rev-vdW-DF2 missed our pass mark (0.2 eV and 25%, with differences under 50% off and 85% right in sign). Trends between faces are barely tested. No measured case had a halogen, a precursor or a large ligand, or was on Mo or a compound."], "this_network": {"fragments": 49, "steps": {"with a saddle": 45, "with no saddle on their lowest proposed path": 7, "with an estimated top": 5, "dropped, since a fragment of theirs falls apart by itself": 19}, "layers": 9}, "how_steps_are_given": "Each functional's list is the reaction energy and the barrier (electronic, in eV), and log10 of the rate constant per second at 200, 300 and 400 °C. All are for the bare face, and count from reactants that lie apart, so crowding changes them. A rate is the constant times each reactant's coverage, and a landing's is for one site at its dose's pressure. The bonds and the prefactor are rev-vdW-DF2's, and the prefactor goes with the electronic barrier at 300 °C. The lists of fastest steps rank only scissions, chosen transfers and desorption, and not additions or most other reverse steps, which may be faster.", "cycle": {"simulation": "rev-vdW-DF2's at 575 °C", "outcome": "self-limited growth, with solid SiO2 favoured; the precursor by itself deposits more if its residues can form MoO2", "its last cycle's balance for each Mo atom, to two figures, without traces but with side reactions, which an endless supply of gas can make huge": "10 MoO2I2(g) + Si2H6(g) → Mo(s) + 9.1 MoO2I(g) + 2 SiO(g) + 3 H2(g) + 1.3 I2(g) + 8.5 I(g)", "doubt": "For its gases to leave at 575 °C, the model's crowding has to weaken their binding: MoO2I's by at least 3.6 eV, I's by at least 1.2 eV, SiO's by at least 1.2 eV and I2's by at least 2.5 eV. On a real face they may stay, or react in another way.", "route": "One closed route along that cycle's net flows, for one unit of Mo. Others run beside it, so its net reaction needn't be the balance.", "net": {"reaction": "MoO2I2(g) + Si2H6(g) → Mo(s) + 2 SiO(g) + 3 H2(g) + 2 I(g)", "electronic energy, and free energy at 200, 300 and 400 °C with each gas at 1 bar, in eV": {"rev-vdW-DF2": [5.33, 2.42, 1.85, 1.28], "r²SCAN+rVV10": [5.98, 3.07, 2.5, 1.93], "optB88-vdW": [5.39, 2.48, 1.91, 1.34], "RPBE": [5.49, 2.58, 2.0, 1.43]}, "agreement": "The functionals agree on the sign at 300 °C, where they differ by up to 0.65 eV, or 31% of its mean size.", "by_other_methods": {"about": "Enthalpy at 298 K, partly from measurement. The gases and the solid's free atoms are in each method, in Gaussians, with rev-vdW-DF2's vibrations. The atoms condense by their elements' measured enthalpies of sublimation (CRC Handbook, 2000), and a compound forms from its elements in rev-vdW-DF2. It has no spin–orbit coupling, whose lowering of a heavy atom would put deposition further downhill. No rate or simulation uses it. Against the tabulated enthalpies of 12 reductions of gaseous halides and oxides by H₂, the mean absolute error was 0.46 eV (20% of the mean size) in ωB97M-V, 0.55 (23%) in ωB97M(2) and 0.35 (15%) in CCSD(T). So ωB97M-V missed our pass mark (0.5 eV and 15%). On the 26 reactions by which the slabs' methods were checked, the mean absolute error was 0.72 eV (21% of the mean size) in ωB97M-V, 0.85 (25%) in ωB97M(2) and 0.32 (9.4%) in CCSD(T). On the 3 that burn ligands, the mean absolute error was 1.68 eV (2.7% of the mean size) in ωB97M-V, 1.68 (2.7%) in ωB97M(2) and 0.32 (2.1%) in CCSD(T) (on the 1 that gave a value). No scored case had Rh or Ir.", "enthalpy_at_25_°C_eV": {"CCSD(T)": 4.07, "ωB97M-V": 3.21, "ωB97M(2)": 4.49}}}, "doses": [{"dose": "MoO2I2", "sum": "MoO2I2(g) → MoO2* + 2 I(g)", "steps": [{"step": "MoO2I2(g) → MoO2I2*", "rev-vdW-DF2": [-7.29, 0.0, 3.6, 3.6, 3.5], "r²SCAN+rVV10": [-8.03, 0.0, 3.6, 3.6, 3.5], "optB88-vdW": [-7.18, 0.0, 3.6, 3.6, 3.5], "RPBE": [-5.27, 0.0, 3.6, 3.6, 3.5]}, {"step": "MoO2I2* → MoO2I* + I*", "rev-vdW-DF2": [-0.15, 0.49, 7.0, 7.9, 8.6], "r²SCAN+rVV10": [-0.19, 0.58, 6.1, 7.1, 7.9], "optB88-vdW": [-0.16, 0.53, 6.6, 7.6, 8.3], "RPBE": [-0.24, 0.5, 6.9, 7.8, 8.5], "bonds_at_the_saddle": "Mo–I 4.34 Å", "log10_prefactor": 12.2}, {"step": "MoO2I* → MoO2* + I*", "note": "Its lowest proposed path had no saddle. Any further barrier is the height of a pose on that path over the lowest one.", "rev-vdW-DF2": [-0.42, 0.0, 13.0, 13.1, 13.1], "r²SCAN+rVV10": [-0.47, 0.0, 13.0, 13.1, 13.1], "optB88-vdW": [-0.42, 0.0, 13.0, 13.1, 13.1], "RPBE": [-0.37, 0.0, 13.0, 13.1, 13.1], "log10_prefactor": 13.1}, {"step": "I* → I(g)", "times": "2", "rev-vdW-DF2": [3.79, 3.79, -26.0, -19.0, -14.2], "r²SCAN+rVV10": [4.01, 4.01, -28.4, -21.0, -15.8], "optB88-vdW": [3.77, 3.77, -25.8, -18.9, -14.0], "RPBE": [3.21, 3.21, -19.9, -14.0, -9.9], "log10_prefactor": 14.3}]}, {"dose": "Si2H6", "sum": "MoO2* + Si2H6(g) → Mo(s) + 2 SiO(g) + 3 H2(g)", "steps": [{"step": "Si2H6(g) → Si2H6*", "rev-vdW-DF2": [-2.02, 0.0, 5.0, 5.0, 4.9], "r²SCAN+rVV10": [-2.3, 0.0, 5.0, 5.0, 4.9], "optB88-vdW": [-1.88, 0.0, 5.0, 5.0, 4.9], "RPBE": [-1.05, 0.0, 5.0, 5.0, 4.9]}, {"step": "Si2H6* → SiH2SiH2* + 2 H*, with no saddle by assumption", "note": "Many starts of Si2H6* fell apart as they relaxed on the learned potential PET-MAD, so the simulation lets it split and rejoin with no saddle, beside any path that has one. DFT didn't test that.", "reaction_energy_eV": {"rev-vdW-DF2": -2.38, "r²SCAN+rVV10": -2.67, "optB88-vdW": -2.3, "RPBE": -2.38}}, {"step": "SiH2SiH2* → 2 SiH2*", "rev-vdW-DF2": [-1.34, 0.66, 6.9, 8.0, 8.8], "r²SCAN+rVV10": [-1.62, 0.75, 5.9, 7.2, 8.1], "optB88-vdW": [-1.13, 0.64, 7.1, 8.2, 9.0], "RPBE": [-1.25, 0.7, 6.5, 7.7, 8.6], "bonds_at_the_saddle": "Si–Si 3.24 Å", "log10_prefactor": 13.8}, {"step": "MoO2* → MoO* + O*", "rev-vdW-DF2": [0.47, 1.13, 1.3, 3.4, 4.8], "r²SCAN+rVV10": [0.54, 1.25, 0.0, 2.3, 3.9], "optB88-vdW": [0.49, 1.12, 1.4, 3.5, 4.9], "RPBE": [0.42, 0.93, 3.4, 5.1, 6.3], "bonds_at_the_saddle": "Mo–O 2.90 Å", "log10_prefactor": 13.3}, {"step": "SiH2* → SiH* + H*", "times": "2", "rev-vdW-DF2": [-0.32, 0.11, 12.2, 12.4, 12.5], "r²SCAN+rVV10": [-0.37, 0.09, 12.3, 12.5, 12.6], "optB88-vdW": [-0.32, 0.12, 12.0, 12.2, 12.4], "RPBE": [-0.33, 0.11, 12.1, 12.3, 12.5], "bonds_at_the_saddle": "Si–H 1.82 Å", "log10_prefactor": 13.3}, {"step": "MoO* → Mo(s) + O*, as at a kink, with no saddle by assumption", "reaction_energy_eV": {"rev-vdW-DF2": -0.01, "r²SCAN+rVV10": -0.02, "optB88-vdW": 0.01, "RPBE": 0.3}}, {"step": "SiH* → Si* + H*", "times": "2", "rev-vdW-DF2": [-0.44, 0.15, 11.8, 12.1, 12.2], "r²SCAN+rVV10": [-0.5, 0.15, 11.8, 12.1, 12.2], "optB88-vdW": [-0.44, 0.16, 11.7, 12.0, 12.2], "RPBE": [-0.44, 0.16, 11.7, 12.0, 12.2], "bonds_at_the_saddle": "Si–H 1.81 Å", "log10_prefactor": 13.4}, {"step": "Si* + O* → SiO*", "times": "2", "rev-vdW-DF2": [0.41, 0.86, 3.9, 5.5, 6.6], "r²SCAN+rVV10": [0.5, 1.0, 2.3, 4.2, 5.5], "optB88-vdW": [0.37, 0.83, 4.2, 5.7, 6.8], "RPBE": [0.2, 0.71, 5.4, 6.7, 7.7], "bonds_at_the_saddle": "O–Si 2.46 Å", "log10_prefactor": 13.0}, {"step": "SiO* → SiO(g)", "times": "2", "rev-vdW-DF2": [4.12, 4.12, -26.8, -19.3, -14.1], "r²SCAN+rVV10": [4.7, 4.7, -33.0, -24.4, -18.4], "optB88-vdW": [3.96, 3.96, -25.1, -17.9, -12.9], "RPBE": [3.64, 3.64, -21.7, -15.0, -10.4], "log10_prefactor": 16.9}, {"step": "2 H* → H2*", "times": "3", "rev-vdW-DF2": [0.9, 1.0, 2.9, 4.7, 6.0], "r²SCAN+rVV10": [1.05, 1.12, 1.6, 3.7, 5.1], "optB88-vdW": [0.91, 1.03, 2.6, 4.5, 5.8], "RPBE": [0.9, 1.0, 2.9, 4.7, 6.0], "bonds_at_the_saddle": "H–H 1.21 Å", "log10_prefactor": 13.5}, {"step": "H2* → H2(g)", "times": "3", "rev-vdW-DF2": [0.22, 0.22, 12.4, 12.7, 12.9], "r²SCAN+rVV10": [0.3, 0.3, 11.6, 12.0, 12.3], "optB88-vdW": [0.19, 0.19, 12.8, 13.0, 13.1], "RPBE": [0.03, 0.03, 13.0, 13.1, 13.1], "log10_prefactor": 14.7}]}]}, "competing_reactions": {"fastest_steps_of_each_reactant_and_ligand": {"MoO2I2*": [{"step": "MoO2I2* → MoO2* + 2 I*, with no saddle by assumption", "note": "Many starts of MoO2I2* fell apart as they relaxed on the learned potential PET-MAD, so the simulation lets it split and rejoin with no saddle, beside any path that has one. DFT didn't test that.", "reaction_energy_eV": {"rev-vdW-DF2": -0.57, "r²SCAN+rVV10": -0.66, "optB88-vdW": -0.58, "RPBE": -0.61}}, {"step": "MoO2I2* → MoO2I* + I*", "values": "as above"}, {"step": "MoO2I2* → MoOI2* + O*", "rev-vdW-DF2": [0.14, 0.62, 6.5, 7.7, 8.5], "r²SCAN+rVV10": [0.14, 0.7, 5.6, 6.9, 7.9], "optB88-vdW": [0.2, 0.64, 6.3, 7.5, 8.3], "RPBE": [0.33, 0.5, 7.8, 8.7, 9.4], "bonds_at_the_saddle": "Mo–O 2.89 Å", "log10_prefactor": 13.1}, {"step": "MoO2I2* → MoO2I2(g)", "rev-vdW-DF2": [7.29, 7.29, -58.4, -45.0, -35.6], "r²SCAN+rVV10": [8.03, 8.03, -66.3, -51.6, -41.2], "optB88-vdW": [7.18, 7.18, -57.2, -44.1, -34.8], "RPBE": [5.27, 5.27, -36.9, -27.3, -20.5], "log10_prefactor": 19.1}], "Si2H6*": [{"step": "Si2H6* → SiH2SiH2* + 2 H*, with no saddle by assumption", "values": "as above"}, {"step": "Si2H6* → SiH3SiH2* + H*", "rev-vdW-DF2": [-1.57, 0.04, 12.7, 12.8, 12.8], "r²SCAN+rVV10": [-1.79, 0.06, 12.5, 12.6, 12.7], "optB88-vdW": [-1.45, 0.04, 12.8, 12.8, 12.9], "RPBE": [-1.62, 0.06, 12.5, 12.6, 12.7], "bonds_at_the_saddle": "Si–H 2.26 Å", "log10_prefactor": 13.2}, {"step": "Si2H6* → 2 SiH3*", "rev-vdW-DF2": [-3.29, 0.02, 12.5, 12.5, 12.5], "r²SCAN+rVV10": [-3.78, 0.0, 12.8, 12.7, 12.7], "optB88-vdW": [-2.99, 0.07, 12.0, 12.1, 12.2], "RPBE": [-3.19, 0.04, 12.3, 12.3, 12.4], "bonds_at_the_saddle": "Si–Si 2.40 Å", "log10_prefactor": 12.7}, {"step": "Si2H6* → Si2H6(g)", "rev-vdW-DF2": [2.02, 2.02, -4.8, -1.0, 1.7], "r²SCAN+rVV10": [2.3, 2.3, -7.7, -3.4, -0.4], "optB88-vdW": [1.88, 1.88, -3.2, 0.3, 2.7], "RPBE": [1.05, 1.05, 5.6, 7.6, 8.9], "log10_prefactor": 16.8}]}, "the_precursor_alone": {"about": "One dose and purge of the precursor on the clean face at 400 °C, in rev-vdW-DF2's simulation.", "gases_given_off_less_taken_up_per_nm2": {"MoO2I2(g)": -9.2, "I2(g)": 9.1, "I(g)": 0.12}, "left_on_each_nm2": {"MoO2*": 6.5, "O*": 3.6, "Mo*": 0.97, "MoO3*": 0.62}, "doubt": "For its gases to leave at 400 °C, the model's crowding has to weaken their binding: I2's by at least 3.1 eV. On a real face they may stay, or react in another way.", "one_of_its_routes": "MoO2I2(g) → MoO2* + I2(g)", "steps": [{"step": "MoO2I2(g) → MoO2I2*", "values": "as above"}, {"step": "MoO2I2* → MoO2I* + I*", "values": "as above"}, {"step": "MoO2I* → MoO2* + I*", "values": "as above"}, {"step": "2 I* → I2(g)", "note": "No minimum was found for I2*, whose pieces stand for it.", "rev-vdW-DF2": [5.34, 5.34, -40.7, -31.0, -24.1], "r²SCAN+rVV10": [5.93, 5.93, -47.1, -36.2, -28.6], "optB88-vdW": [5.34, 5.34, -40.8, -31.0, -24.2], "RPBE": [4.43, 4.43, -31.1, -23.0, -17.4], "log10_prefactor": 15.9}]}, "by_thermodynamics": {"about": "Each reactant's most favourable overall reaction by itself or with the film, whatever its rate, among the calculated solids and this network's gases, by rev-vdW-DF2's free energy at 300 °C.", "MoO2I2": {"reaction": "Mo(s) + MoO2I2(g) → MoI2(s) + MoO2(s)", "electronic energy, and free energy at 200, 300 and 400 °C with each gas at 1 bar, in eV": {"rev-vdW-DF2": [-2.69, -1.48, -1.24, -1.01], "r²SCAN+rVV10": [-3.13, -1.92, -1.68, -1.45], "optB88-vdW": [-2.95, -1.74, -1.5, -1.27], "RPBE": [-0.73, 0.47, 0.71, 0.95]}, "agreement": "The functionals disagree on the sign at 300 °C, where they differ by up to 2.39 eV, or 186% of its mean size."}, "Si2H6": {"reaction": "6 Mo(s) + Si2H6(g) → 2 Mo3Si(s) + 3 H2(g)", "electronic energy, and free energy at 200, 300 and 400 °C with each gas at 1 bar, in eV": {"rev-vdW-DF2": [-2.99, -3.95, -4.12, -4.3], "r²SCAN+rVV10": [-3.22, -4.17, -4.35, -4.53], "optB88-vdW": [-2.51, -3.47, -3.64, -3.82], "RPBE": [-2.61, -3.56, -3.74, -3.92]}, "agreement": "The functionals agree on the sign at 300 °C, where they differ by up to 0.71 eV, or 18% of its mean size."}}, "decomposition_in_the_gas": {"method": "Single points in Gaussian bases in our DFT code, on PBE0-D3(BJ) structures, for the single steps that a search with the learned potential OrbMol-v2 found likeliest. Saddles have transition-state theory's rates, and bonds that break without one a ceiling, from rejoining at every collision. The rates are for 10 Pa of the vapour in 100 Pa of N2, and are forward ones alone, so less is lost where the products rejoin. Surfaces, chains and routes of several steps aren't counted, and can be far faster. Against 5 measured rates of silanes' and aluminium alkyls' eliminations at high pressure, the rates were off by a mean factor of 18.1 in ωB97M-V, 19.8 in PBE0-D3(BJ) and 86.0 in r²SCAN-D4. As free-energy barriers, in ωB97M-V, 8 differences between them of over 0.2 eV (0.68 on average) were 29% off, and 100% had the right sign. So ωB97M-V missed our pass mark (tenfold, with differences under 50% off and 85% right in sign). No transition metal's rate was checked, nor the slowing at low pressure. These rates aren't in the simulation.", "MoO2I2": {"fastest_at_400_°C": "MoO2I2 → MoO2I + I", "log10 of a ceiling on the calculated channels' forward rate per second at 200, 300 and 400 °C": {"ωB97M-V": [-12.8, -8.4, -5.3], "PBE0-D3(BJ)": [-15.4, -10.5, -7.0], "r²SCAN-D4": [-16.6, -11.4, -7.8], "ωB97M(2)": [-16.1, -11.0, -7.5], "CCSD(T)": [-15.3, -10.3, -6.9]}}, "Si2H6": {"fastest_at_400_°C": "Si2H6 → SiH4 + SiH2", "doubts": ["Some of these results are doubtful; see the notes after them."], "log10 of the calculated channels' forward rate per second at 200, 300 and 400 °C": {"ωB97M-V": [-7.6, -3.8, -1.2], "PBE0-D3(BJ)": [-9.8, -5.4, -2.5], "r²SCAN-D4": [-9.9, -5.5, -2.6], "ωB97M(2)": [-8.0, -4.1, -1.5], "CCSD(T)": [-8.0, -4.1, -1.5]}, "notes_on_the_results": {"doubts": ["This molecule is one of the check's. At 327 °C and high pressure, ωB97M-V's rate for single molecules is 25 times too fast."]}}}}, "simulated_growth": {"about": "Simulated every 25 °C. Growth is the metal's atoms a nm² in the last cycle, and counts from 0.15. It's unlimited, as in chemical vapour deposition, if it's over 30 or if a dose of the precursor by itself still deposits over a quarter as much after 200 to 1,900 s of it, on the shared steps, which lack any traps or routes that this cycle's add. That deposit may then still be changing, by tenfold or more. What one reactant deposits otherwise is named at about that share, and etching is a net loss of the metal. Such rates assume an endless supply of gas. Self-limited growth needn't be saturated, since the cycle may clear the residues that stop a reactant by itself. A window is where growth is self-limited, the metal's share of the deposit is within 9 at.% of the film's, the precursor doesn't go on depositing with its residues, and no foreign solid is named. One is named only if it's favoured at the end of every dose (in unlimited growth, of the precursor's), among the elements and the incomplete set of compounds, nearly all binary, that were calculated. The face also has to hold over one atom a nm² of each of its foreign elements, even if only in whole ligands, so a solid may be favoured within a window too. Of several, the one that gains most for each of its atoms is named, though another may be more stable. All four functionals put every checked deposition from a halide, a carbonyl or RuO4 too far uphill, by about half of its enthalpy's mean size, so a lack of growth, or etching, may be false even where they agree.", "doubt": "MoO2I or MoO3 or SiO leaves as fast as its vapour pressure in the model allows at 550 to 650 °C in rev-vdW-DF2; 525 to 650 °C in optB88-vdW; 425 to 550 °C in RPBE. That rate is an upper bound, and the pressure can be several powers of ten off, so any etching, onset or end of growth there is unsure. In rev-vdW-DF2 MoO2I2's dose is over 10,000 times its vapour pressure at 50 to 75 °C, so it would probably just condense there. The model doesn't let it, so any growth there may be false. In rev-vdW-DF2 at 225 to 650 °C the cycles leave over 1.5 units of adsorbed oxide on each nm². Its crowding is from DFT's layers, which from 5 or 6 units a nm² are two storeys of linked oxide, so a real face may go on oxidising. Those curves are unsure among O*, and any oxyhalides keep their footprints. ", "rev-vdW-DF2": {"outcomes": {"50 to 225 °C": "no growth of Mo, with solid SiO2 favoured", "250 to 550 °C": "no growth of Mo, with solid SiO2 favoured; the precursor by itself deposits more if its residues can form MoO2", "575 to 625 °C": "self-limited growth, with solid SiO2 favoured; the precursor by itself deposits more if its residues can form MoO2", "650 °C": "self-limited growth, with solid MoSi2 favoured; the precursor by itself deposits more if its residues can form MoO2"}, "°C": [100, 150, 200, 250, 300, 350, 400], "Mo in a cycle": [0, 0, 0, 0, 0, 0, 0], "Mo from the precursor alone": [0, 0, 0.01, 0, 0, 0, 0], "the same if its residues can form solids": [0, 0, 0.016, 0.87, 4.8, 34, 220], "at_400_°C_where_the_cycles_give_no_growth": {"left_on_each_nm2": {"Si*": 17, "MoO2*": 8.1, "O*": 4.5, "Mo*": 0.97}, "most_limiting_step": "The face is still slowly filling with O, of which the doses remove less than they bring."}}, "r²SCAN+rVV10": {"outcomes": {"50 °C": "no growth of Mo, with solid MoSi2 favoured", "75 to 275 °C": "no growth of Mo, with solid SiO2 favoured", "300 to 450 °C": "no growth of Mo, with solid SiO2 favoured; the precursor by itself deposits more if its residues can form MoO2", "475 to 625 °C": "no growth of Mo, with solid SiO2 favoured", "650 °C": "etching, with solid SiO2 favoured"}, "°C": [100, 150, 200, 250, 300, 350, 400], "Mo in a cycle": [0, 0, 0, 0, 0, 0, 0], "Mo from the precursor alone": [0, 0, 0, 0.017, 0, 0, 0], "the same if its residues can form solids": [0, 0, 0, 0.008, 1.2, 6.9, 41], "at_400_°C_where_the_cycles_give_no_growth": {"left_on_each_nm2": {"Si*": 18, "MoO2*": 7.8, "O*": 5.8, "Mo*": 0.56}, "most_limiting_step": "The face is still slowly filling with O, of which the doses remove less than they bring."}}, "optB88-vdW": {"outcomes": {"50 to 200 °C": "no growth of Mo, with solid SiO2 favoured", "225 to 550 °C": "no growth of Mo, with solid SiO2 favoured; the precursor by itself deposits more if its residues can form MoO2", "575 to 600 °C": "self-limited growth, with solid SiO2 favoured; the precursor by itself deposits more if its residues can form MoO2", "625 to 650 °C": "self-limited growth, with solid SiO2 favoured"}, "°C": [100, 150, 200, 250, 300, 350, 400], "Mo in a cycle": [0, 0, 0, 0, 0, 0, 0], "Mo from the precursor alone": [0, 0, 0.015, 0, 0, 0, 0], "the same if its residues can form solids": [0, 0, 0.029, 0.65, 3.8, 29, 180], "still_changing_in_the_last_cycle": "275 °C", "at_400_°C_where_the_cycles_give_no_growth": {"left_on_each_nm2": {"Si*": 17, "MoO2*": 8.0, "O*": 4.9, "Mo*": 1.2}, "most_limiting_step": "The face is still slowly filling with O, of which the doses remove less than they bring."}}, "RPBE": {"outcomes": {"50 to 425 °C": "no growth of Mo, with solid SiO2 favoured", "450 °C": "self-limited growth, with solid SiO2 favoured", "475 to 500 °C": "self-limited growth, with solid MoSi2 favoured", "525 °C": "self-limited growth, with solid Mo3Si favoured", "550 to 650 °C": "self-limited growth"}, "°C": [100, 150, 200, 250, 300, 350, 400], "Mo in a cycle": [0, 0, 0, 0, 0, -0.012, -0.053], "Mo from the precursor alone": [0, 0, 0, 0, 0, -0.012, -0.069], "at_400_°C_where_the_cycles_give_no_growth": {"left_on_each_nm2": {"Si*": 17, "MoO2*": 2.8, "O*": 2.3, "Mo*": 1.9}, "most_limiting_step": "SiO* → SiO(g), in the dose and purge of Si2H6. Its barrier on the bare face is 3.64 eV. Made ten times faster both ways, it raises the growth a few cycles later from -0.053 to 0.087, the most of 11 tried that pile up no residue. Over the last 20 of 200 more cycles the mean growth is 0.088 with that haste, and -0.053 without. The gas's vapour pressure may be what limits it."}}, "rev-vdW-DF2, if every adsorbate crowds every other": {"50 to 225 °C": "no growth of Mo, with solid MoO2 favoured", "250 to 650 °C": "no growth of Mo, with solid MoO2 favoured; the precursor by itself deposits more if its residues can form MoO2"}, "rev-vdW-DF2, if a metal atom can join or leave the film with one halogen, as at a kink": {"50 to 225 °C": "no growth of Mo, with solid SiO2 favoured", "250 to 550 °C": "no growth of Mo, with solid SiO2 favoured; the precursor by itself deposits more if its residues can form MoO2", "575 to 625 °C": "self-limited growth, with solid SiO2 favoured; the precursor by itself deposits more if its residues can form MoO2", "650 °C": "self-limited growth, with solid MoSi2 favoured; the precursor by itself deposits more if its residues can form MoO2"}}, "one_simulated_cycle": {"about": "Cycle 13 of rev-vdW-DF2's simulation at 575 °C, on each nm². Only the largest amounts are given.", "doses": [{"dose": "MoO2I2", "gases_given_off_less_taken_up": {"MoO2I2(g)": -2.4, "MoO2I(g)": 2.2, "I(g)": 2.0, "I2(g)": 0.31, "SiO(g)": 0.15}, "left_after_its_purge": {"Si*": 16, "MoO2*": 7.5, "O*": 4.8, "Mo*": 2.0, "SiO*": 0.48, "MoO3*": 0.15}}, {"dose": "Si2H6", "gases_given_off_less_taken_up": {"H2(g)": 0.71, "SiO(g)": 0.32, "Si2H6(g)": -0.24}, "left_after_its_purge": {"Si*": 16, "MoO2*": 7.4, "O*": 4.7, "Mo*": 2.0, "SiO*": 0.4, "MoO3*": 0.19}}]}, "simulated_window_up_to_400_°C": {"rev-vdW-DF2": "none", "r²SCAN+rVV10": "none", "optB88-vdW": "none", "RPBE": "none", "agreement": "No functional has one.", "rev-vdW-DF2, if every adsorbate crowds every other": "none", "rev-vdW-DF2, if a metal atom can join or leave the film with one halogen, as at a kink": "none"}}